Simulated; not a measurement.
{"material": "amorphous Ti₀.₅Y₀.₅O₁.₀₇N₀.₄₆ on Ge", "family": "amorphous insulators on silicon, germanium and other cubic channels", "design": {"channel": "Ge", "host": "Y", "guest": "Ti", "share": 0.5, "nitrogen": 0.3}, "what": "one cell of amorphous Ti₀.₅Y₀.₅O₁.₀₇N₀.₄₆", "formula": "Ti21Y21N19O45", "method": "Quenched from the melt with the learned potential PET-MAD, which also gave the vibrations, and relaxed with its cell in r²SCAN (our DFT code). The gap with vibrations is from one snapshot, so its difference from the gap at rest is noisy. A gap is at Γ. It passes over one filled level for every 20 anions, and up to as many empty ones that are spread over fewer than ten atoms. The optical permittivity is from r²SCAN in VASP.", "check_against_measurements": {"summary": "This method failed its check, against internal photoemission from one group on 12 channels and photoemission from seven groups on silicon. Between channels, a change in the insulator's conduction edge over the channel's valence edge was 0.68 eV off (root mean square), where 0.5 was allowed and predicting no change gives 0.70. A change of insulator was 0.69 eV off for electrons, against 0.64, and 0.87 for holes, against 0.92. Without silica, both were about twice as far off as predicting no change. Against internal photoemission, the conduction edges of insulators other than silica lay 0.5 eV too low on silicon, on average, and 0.5 eV too high on germanium. Barriers for holes were 0.7 eV too high on average, and Al₂O₃'s and HfO₂'s on silicon 0.9 to 2.3 eV too high. Nine of the alloy channels weren't compared, SiGe among them. The channel's gap, which the barrier for electrons subtracts, is unchecked, as are the density, the permittivity and the bonds.", "properties": {}}, "caveats": ["By our own rule, a cell is partly crystallised if its cations' strongest Bragg peak is over half a perfect crystal's. Glassy ones have 0.15 to 0.4 of it, and some lie between.", "The hybrid's gaps of these glasses can miss those of real films by about 2 eV either way. Silica's is 9.9 eV against a measured 8.9 (Afanas'ev and Stesmans, 2000)."], "quench_ps": 14.1, "partly_crystallised": false, "density_g_cm3": 4.229, "optical_permittivity_zz": 4.757, "gap_ev": {"r2scan": 2.906, "hse06": 3.729, "dielectric_dependent_pbe0": 4.157, "dielectric_dependent_pbe0_with_vibrations": 4.2}, "cations": {"Ti": {"anions_around": 4.857, "median_bond_angstrom": 1.919}, "Y": {"anions_around": 6.476, "median_bond_angstrom": 2.352}}, "largest_force_left_ev_angstrom": 0.052, "structure_from_learned_potential": {"lattice_angstrom": [[11.49, 0.0, 0.0], [0.0, 11.49, 0.0], [0.0, 0.0, 11.49]], "sites_fractional": [["O", 0.8615, 0.7743, 0.0537], ["O", 0.4983, 0.0353, 0.2082], ["O", 0.5401, 0.5894, 0.8642], ["O", 0.9204, 0.3262, 0.623], ["N", 0.2083, 0.6447, 0.2915], ["N", 0.2042, 0.8611, 0.4513], ["Y", 0.756, 0.2899, 0.3508], ["Y", 0.9973, 0.3005, 0.8183], ["Y", 0.9153, 0.5968, 0.9636], ["O", 0.9542, 0.9659, 0.1601], ["Ti", 0.6232, 0.4313, 0.087], ["O", 0.5733, 0.3291, 0.2064], ["N", 0.9873, 0.985, 0.5266], ["Y", 0.2218, 0.8067, 0.8431], ["Y", 0.2091, 0.6229, 0.0887], ["O", 0.0974, 0.2019, 0.5014], ["Ti", 0.351, 0.9805, 0.6897], ["Y", 0.4058, 0.0793, 0.3653], ["O", 0.8969, 0.5926, 0.4791], ["O", 0.4953, 0.0681, 0.9531], ["Ti", 0.9512, 0.1834, 0.5655], ["Ti", 0.488, 0.657, 0.0051], ["Ti", 0.7144, 0.8352, 0.0138], ["O", 0.3056, 0.9889, 0.8427], ["N", 0.8421, 0.2595, 0.9196], ["N", 0.5808, 0.7704, 0.0816], ["Ti", 0.1552, 0.0106, 0.4844], ["O", 0.5628, 0.6013, 0.6278], ["O", 0.0139, 0.6247, 0.1351], ["N", 0.3512, 0.2724, 0.0453], ["Ti", 0.4163, 0.5317, 0.6137], ["O", 0.0383, 0.409, 0.9907], ["O", 0.6655, 0.7457, 0.4204], ["O", 0.7373, 0.908, 0.6171], ["Y", 0.1532, 0.2881, 0.3309], ["N", 0.3485, 0.7373, 0.9838], ["Ti", 0.4864, 0.35, 0.4076], ["N", 0.702, 0.9703, 0.1001], ["O", 0.7803, 0.4798, 0.0721], ["Ti", 0.1793, 0.3336, 0.041], ["N", 0.668, 0.1592, 0.7507], ["O", 0.9489, 0.7617, 0.3116], ["O", 0.9155, 0.3864, 0.2936], ["Y", 0.8487, 0.8394, 0.4554], ["Ti", 0.2463, 0.7525, 0.5761], ["Ti", 0.3167, 0.1506, 0.9344], ["Ti", 0.008, 0.9697, 0.6839], ["N", 0.7806, 0.1837, 0.1905], ["O", 0.1062, 0.6788, 0.9293], ["N", 0.3405, 0.6355, 0.5111], ["Y", 0.1629, 0.5328, 0.8145], ["O", 0.7489, 0.6923, 0.6542], ["Ti", 0.7824, 0.8188, 0.7506], ["Y", 0.1256, 0.0422, 0.1581], ["O", 0.6388, 0.4232, 0.4214], ["O", 0.2749, 0.0424, 0.055], ["O", 0.152, 0.6777, 0.6823], ["O", 0.6883, 0.9059, 0.857], ["N", 0.1398, 0.4597, 0.4353], ["O", 0.9711, 0.5115, 0.7895], ["O", 0.9337, 0.8496, 0.7645], ["O", 0.3891, 0.8424, 0.2562], ["Y", 0.0051, 0.5612, 0.3185], ["Ti", 0.6673, 0.5891, 0.7701], ["O", 0.1619, 0.2156, 0.9227], ["O", 0.4206, 0.4823, 0.3173], ["O", 0.3653, 0.2327, 0.7977], ["O", 0.8131, 0.1672, 0.4853], ["Y", 0.5962, 0.1588, 0.0992], ["O", 0.7611, 0.9567, 0.3408], ["Ti", 0.7122, 0.293, 0.8427], ["Y", 0.4093, 0.9134, 0.0689], ["N", 0.4746, 0.5085, 0.0787], ["Y", 0.5931, 0.8689, 0.2782], ["O", 0.9829, 0.1246, 0.7183], ["O", 0.714, 0.4444, 0.7592], ["O", 0.5294, 0.9491, 0.4489], ["Y", 0.0104, 0.4904, 0.5976], ["Y", 0.5453, 0.8147, 0.5792], ["O", 0.1409, 0.3766, 0.7024], ["N", 0.5128, 0.9911, 0.6857], ["Ti", 0.3856, 0.3701, 0.1883], ["N", 0.6032, 0.3251, 0.9669], ["Y", 0.8999, 0.319, 0.1023], ["O", 0.1941, 0.0713, 0.3345], ["O", 0.2984, 0.0816, 0.5581], ["O", 0.7585, 0.6904, 0.8683], ["O", 0.085, 0.2363, 0.1534], ["O", 0.2535, 0.4679, 0.9661], ["Ti", 0.811, 0.0271, 0.2019], ["Ti", 0.2395, 0.8026, 0.2955], ["Y", 0.7089, 0.5794, 0.492], ["Ti", 0.9895, 0.7932, 0.1631], ["O", 0.5574, 0.1982, 0.4321], ["Ti", 0.2784, 0.5365, 0.3885], ["N", 0.4056, 0.3869, 0.542], ["Y", 0.4271, 0.4022, 0.9], ["O", 0.3464, 0.5001, 0.7489], ["N", 0.3583, 0.8164, 0.6746], ["O", 0.1591, 0.938, 0.6794], ["Y", 0.6484, 0.0855, 0.5593], ["Ti", 0.5895, 0.0411, 0.8199], ["O", 0.224, 0.4214, 0.1866], ["Y", 0.2754, 0.2726, 0.6333], ["N", 0.1505, 0.8378, 0.1592], ["N", 0.3583, 0.2666, 0.3143]]}, "structure_after_r2scan": {"lattice_angstrom": [[11.411, 0.104, 0.021], [0.104, 11.38, 0.133], [0.021, 0.133, 11.669]], "sites_fractional": [["O", 0.8635, 0.7748, 0.0502], ["O", 0.4904, 0.0319, 0.2117], ["O", 0.5388, 0.5882, 0.8626], ["O", 0.9179, 0.3323, 0.6248], ["N", 0.2077, 0.6375, 0.2918], ["N", 0.2006, 0.8604, 0.4489], ["Y", 0.7558, 0.2882, 0.3468], ["Y", 0.9983, 0.3016, 0.8176], ["Y", 0.9206, 0.5976, 0.9643], ["O", 0.9563, 0.9682, 0.1541], ["Ti", 0.6206, 0.4277, 0.0889], ["O", 0.5699, 0.3246, 0.2067], ["N", 0.9847, 0.9862, 0.5255], ["Y", 0.2246, 0.811, 0.8425], ["Y", 0.2118, 0.6201, 0.0884], ["O", 0.0935, 0.2024, 0.501], ["Ti", 0.3529, 0.984, 0.6839], ["Y", 0.4053, 0.0826, 0.371], ["O", 0.8981, 0.6, 0.4793], ["O", 0.4917, 0.0644, 0.9566], ["Ti", 0.949, 0.1884, 0.5672], ["Ti", 0.4898, 0.6569, 0.0018], ["Ti", 0.7148, 0.8387, 0.0153], ["O", 0.3027, 0.9943, 0.8307], ["N", 0.8455, 0.257, 0.9217], ["N", 0.5817, 0.7689, 0.0783], ["Ti", 0.1535, 0.0112, 0.4856], ["O", 0.5637, 0.5984, 0.6292], ["O", 0.0165, 0.6247, 0.1365], ["N", 0.3497, 0.2656, 0.0471], ["Ti", 0.4167, 0.5328, 0.614], ["O", 0.0341, 0.4127, 0.9892], ["O", 0.6679, 0.7442, 0.4261], ["O", 0.7419, 0.9107, 0.6174], ["Y", 0.1391, 0.2885, 0.3285], ["N", 0.3485, 0.7385, 0.9823], ["Ti", 0.488, 0.355, 0.4037], ["N", 0.7, 0.969, 0.1055], ["O", 0.777, 0.478, 0.0799], ["Ti", 0.1766, 0.3328, 0.0385], ["N", 0.6671, 0.161, 0.7569], ["O", 0.9475, 0.7625, 0.308], ["O", 0.9288, 0.377, 0.2956], ["Y", 0.8512, 0.8343, 0.4564], ["Ti", 0.248, 0.758, 0.578], ["Ti", 0.3167, 0.1493, 0.9326], ["Ti", 0.0062, 0.9699, 0.6797], ["N", 0.7785, 0.1826, 0.1904], ["O", 0.1077, 0.6801, 0.9303], ["N", 0.3352, 0.6356, 0.512], ["Y", 0.1629, 0.5358, 0.8131], ["O", 0.743, 0.6956, 0.6565], ["Ti", 0.7846, 0.8194, 0.7523], ["Y", 0.1281, 0.0416, 0.1596], ["O", 0.6412, 0.428, 0.4127], ["O", 0.2653, 0.0301, 0.0404], ["O", 0.1556, 0.6893, 0.6892], ["O", 0.6907, 0.9068, 0.8586], ["N", 0.1399, 0.4568, 0.4382], ["O", 0.9726, 0.5155, 0.7874], ["O", 0.9375, 0.8463, 0.7631], ["O", 0.3918, 0.8296, 0.259], ["Y", 0.0068, 0.5612, 0.3186], ["Ti", 0.6691, 0.5886, 0.7724], ["O", 0.1615, 0.2204, 0.9199], ["O", 0.4176, 0.4823, 0.3123], ["O", 0.3674, 0.2349, 0.7983], ["O", 0.8112, 0.1729, 0.4879], ["Y", 0.5898, 0.1539, 0.1004], ["O", 0.7629, 0.9545, 0.3409], ["Ti", 0.7135, 0.2926, 0.848], ["Y", 0.4059, 0.9082, 0.0774], ["N", 0.4712, 0.5081, 0.0773], ["Y", 0.5935, 0.8671, 0.2829], ["O", 0.9815, 0.1254, 0.7169], ["O", 0.7187, 0.4427, 0.7611], ["O", 0.532, 0.9498, 0.4511], ["Y", 0.0117, 0.4924, 0.5988], ["Y", 0.5538, 0.8156, 0.5829], ["O", 0.1418, 0.3777, 0.7021], ["N", 0.5162, 0.9945, 0.6871], ["Ti", 0.38, 0.3659, 0.1895], ["N", 0.6031, 0.3227, 0.9703], ["Y", 0.8994, 0.3165, 0.0998], ["O", 0.1918, 0.0749, 0.3346], ["O", 0.3012, 0.0873, 0.5543], ["O", 0.7621, 0.6861, 0.8665], ["O", 0.0838, 0.2345, 0.1486], ["O", 0.2521, 0.4681, 0.9638], ["Ti", 0.8117, 0.0246, 0.2024], ["Ti", 0.2402, 0.7954, 0.2988], ["Y", 0.7102, 0.5749, 0.4983], ["Ti", 0.9902, 0.793, 0.1621], ["O", 0.5595, 0.2007, 0.4309], ["Ti", 0.279, 0.5333, 0.3947], ["N", 0.4097, 0.3919, 0.5381], ["Y", 0.4256, 0.4009, 0.9013], ["O", 0.3466, 0.495, 0.7464], ["N", 0.3636, 0.8191, 0.6705], ["O", 0.1608, 0.9456, 0.6666], ["Y", 0.6487, 0.0894, 0.5641], ["Ti", 0.5855, 0.0417, 0.8218], ["O", 0.2193, 0.4189, 0.1807], ["Y", 0.2797, 0.2775, 0.6321], ["N", 0.1527, 0.8349, 0.1643], ["N", 0.3543, 0.2697, 0.318]]}, "run_times": ["r²SCAN and HSE06 on the channel's crystal in our DFT code (8 atoms): 44 s on 16 vCPUs (Intel Xeon).", "melt, quench and vibrations of the glass with PET-MAD, 6 runs (106 atoms): 1,132 to 1,298 s each on 4 vCPUs (Intel Xeon).", "r²SCAN relaxation of the glass in our DFT code, 6 runs (106 atoms): 189 to 820 s each on 16 vCPUs (AMD EPYC, Intel Xeon).", "levels of the glass in our DFT code, once with HSE06 and twice with dielectric-dependent PBE0, 6 runs (106 atoms): 307 to 588 s each on 16 vCPUs (AMD EPYC, Intel Xeon).", "melt and quench of the insulator on the channel with PET-MAD, 10 runs (233 atoms): 724 to 2,183 s each on 16 vCPUs (AMD EPYC, Intel Xeon).", "r²SCAN relaxation of the stack in our DFT code, 10 runs (233 atoms): 303 to 699 s each on 16 vCPUs (AMD EPYC, Intel Xeon)."]}